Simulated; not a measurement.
{"material": "amorphous Sb₂₈Ge₂₂Si₂₀Te₃₀", "nominal_atomic_percent": {"Ge": 22.0, "Sb": 28.0, "Si": 20.0, "Te": 30.0}, "how_its_cells_were_made": "A learned potential (a NEP) cooled 6 melts of about 100 atoms (starting temperature 1200 K) at 0.7 K/ps, under 0.3 GPa, and another, PET-MAD, annealed them. VASP, in r²SCAN+rVV10 without spin, then relaxed each glass's atoms and volume at 0 K. The melts were cooled under a load, which was chosen to bring six trial glasses near their measured densities. So fast a quench leaves more disorder than a real glass has, and the composition may really crystallise or unmix.", "cell": "Number 6 of 6. One cell's values scatter about the glass's.", "atoms_in_the_cell": {"Ge": 22, "Sb": 28, "Si": 20, "Te": 30}, "structure": {"method": "A learned potential's quench, last relaxed in r²SCAN+rVV10 by our DFT code.", "cubic_cell_side_angstrom": 14.326, "positions_angstrom": {"Ge": [[3.29, 1.88, 11.47], [8.22, 11.64, 13.41], [6.33, 5.9, 6.72], [8.38, 7.74, 12.29], [10.87, 1.98, 7.71], [11.3, 4.49, 10.4], [7.68, 11.38, 11.0], [9.68, 13.21, 0.4], [13.26, 13.51, 4.63], [14.24, 0.92, 11.48], [12.29, 12.27, 6.66], [4.54, 11.03, 3.86], [0.74, 9.02, 13.83], [0.72, 11.53, 10.77], [8.95, 9.38, 14.06], [13.78, 13.56, 8.11], [6.13, 3.65, 13.69], [2.25, 0.72, 5.97], [11.15, 9.38, 0.82], [12.27, 9.22, 9.1], [7.11, 10.0, 6.84], [7.51, 5.88, 13.76]], "Sb": [[13.36, 3.25, 1.45], [6.41, 8.03, 5.12], [12.14, 3.72, 3.98], [10.58, 6.59, 7.44], [2.41, 7.75, 2.68], [9.97, 7.19, 4.68], [13.76, 11.08, 2.74], [9.74, 12.92, 7.24], [7.16, 1.25, 13.08], [4.55, 9.84, 13.44], [6.42, 8.96, 10.81], [4.72, 13.03, 5.69], [8.1, 4.79, 10.12], [4.88, 14.03, 14.01], [8.32, 8.56, 8.65], [3.64, 8.84, 5.1], [5.48, 7.39, 0.53], [3.01, 3.25, 6.87], [2.05, 12.76, 8.72], [9.78, 10.92, 9.37], [13.2, 10.87, 14.18], [4.18, 13.61, 11.23], [6.69, 13.42, 9.6], [10.06, 5.29, 0.39], [12.41, 11.21, 10.95], [12.72, 6.65, 3.49], [14.02, 7.21, 9.53], [11.21, 2.43, 13.93]], "Si": [[0.19, 9.29, 6.01], [11.84, 7.1, 1.08], [8.9, 11.03, 5.66], [11.25, 10.48, 2.99], [4.61, 3.87, 11.84], [10.09, 12.5, 2.66], [4.56, 3.74, 1.28], [5.67, 11.7, 7.79], [12.39, 9.93, 6.74], [8.08, 12.13, 3.75], [0.81, 5.41, 1.76], [8.47, 5.06, 7.53], [2.49, 4.32, 0.34], [0.15, 8.72, 3.72], [5.62, 4.15, 9.75], [6.48, 11.07, 2.41], [6.07, 11.72, 0.17], [2.63, 9.72, 0.92], [10.68, 9.62, 5.13], [2.04, 1.76, 3.73]], "Te": [[10.87, 8.0, 11.47], [2.71, 11.97, 2.22], [9.52, 2.34, 10.18], [10.89, 0.25, 3.84], [1.73, 12.28, 13.08], [7.08, 14.21, 4.72], [11.95, 13.98, 13.71], [9.55, 4.21, 2.97], [1.47, 11.53, 6.08], [0.14, 0.74, 2.33], [13.17, 3.38, 12.0], [12.15, 0.02, 10.0], [5.49, 3.7, 5.31], [1.4, 8.97, 11.14], [1.94, 1.97, 13.76], [1.42, 4.16, 4.19], [1.48, 2.2, 9.61], [12.48, 4.25, 7.92], [5.33, 5.43, 3.03], [3.11, 5.78, 12.63], [13.87, 6.63, 13.89], [5.25, 2.08, 8.32], [4.67, 6.24, 8.72], [8.5, 1.09, 1.2], [7.57, 8.77, 2.0], [8.84, 2.96, 6.21], [3.97, 10.3, 8.94], [1.06, 7.16, 7.07], [13.9, 1.27, 6.37], [4.38, 1.61, 2.64]]}}, "density": {"method": "The volume that VASP's r²SCAN+rVV10 gave after the learned potential's quench.", "known_error": "It was about 4% under the measured density in 32 chalcogenide glasses and films.", "g_per_cm3": 5.31}, "thermal_conductivity": {"method": "Calculated by the harmonic theory of Allen and Feldman, in r²SCAN+rVV10 without spin, by our plane-wave PAW DFT code. That relaxed the cell's atoms again at its volume, to 0.003 eV/Å, and found its force constants by perturbation theory, at 300 eV and Γ. They were interpolated to 4×4×4 wavevectors. The long-ranged forces of the Born charges are left out in this cell, where the filled and empty levels at that k-point, which may be a defect's, lie within 0.5 eV, and the levels there are smeared by 0.05 eV. A mode's diffusivity sums its couplings to the others by the heat flux, and we gave that sum's delta function a Gaussian's standard deviation of 0.4 meV, which is four spacings of the lower half of the modes. The modes have Bose–Einstein statistics, and the structure is frozen at every temperature. Anharmonicity, the long free paths of sound waves, any electrons' heat and a film's interfaces are left out.", "known_error": "It usually reads low, and it failed its check on changes. For about 35 chalcogenide glasses and films at room temperature, it gave a median of about 0.75 of the measured value, and 0.6 to 1.15 for eight in ten. Most bulk selenides read about 0.7, as did Ge₂Sb₂Te₅, the best-measured film, while one laboratory's films and two Te-rich glasses mostly read high. It followed the changes among bulk Ge–Ga–Se glasses, but among like tellurides it did worse than assuming none. Other temperatures are unchecked, and many such glasses soften or crystallise below 600 K.", "at_300_k_w_per_m_k": 0.165, "along_x_y_and_z_at_300_k_w_per_m_k": [0.176, 0.141, 0.179], "by_temperature_w_per_m_k": {"100 K": 0.152, "150 K": 0.16, "200 K": 0.163, "250 K": 0.164, "300 K": 0.165, "400 K": 0.166, "500 K": 0.167, "600 K": 0.167}}, "run_times": ["r²SCAN+rVV10 relaxation, perturbation theory and Allen–Feldman sums in our DFT code (100 atoms): 879 s on 16 vCPUs (AMD EPYC)."]}